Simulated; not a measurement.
{"material": "amorphous Ga₂₉In₂₉Si₂₉Zn₁₃ oxide", "nominal_atomic_percent": {"Ga": 11.24, "In": 11.24, "O": 61.24, "Si": 11.24, "Zn": 5.04}, "how_its_cells_were_made": "The learned potential PET-MAD-S 1.6 cooled 6 melts of about 98 atoms (starting temperature 3600 to 4300 K) at 79 to 94 K/ps, with its pressure corrected to DFT's, to 45% of their starting temperature, and then to 300 K in a few ps. VASP, in r²SCAN+rVV10 without spin, then relaxed each glass's atoms and volume at 0 K. Springs kept the hot anions from pairing. So fast a quench leaves more disorder than a real glass has, and the composition may really crystallise or unmix.", "cells": 6, "density": {"method": "The volume that VASP's r²SCAN+rVV10 gave after the learned potential's quench.", "known_error": "It was 4% from the measured density (root mean square) in 45 oxide glasses and dense films.", "g_per_cm3": 4.87}, "thermal_conductivity": {"method": "Calculated by the harmonic theory of Allen and Feldman, in r²SCAN+rVV10 without spin, by our plane-wave PAW DFT code. That relaxed each cell's atoms again at its volume, to 0.003 eV/Å, and found its force constants by perturbation theory, at 500 eV and Γ. They were interpolated to 4×4×4 wavevectors, with the long-ranged forces of the Born charges. A mode's diffusivity sums its couplings to the others by the heat flux, and we gave that sum's delta function a Gaussian's standard deviation of 1.2 meV, which is four spacings of the lower half of the modes. The modes have Bose–Einstein statistics, and the structure is frozen at every temperature. Anharmonicity, the long free paths of sound waves, any electrons' heat and a film's interfaces are left out.", "known_error": "It usually reads low, and it failed its check on films. For about 55 bulk oxide glasses at room temperature, it gave a median 0.8 of the measured value, and 0.65 to 1.1 for eight in ten. About a quarter of those were measured as diffusivities, which we multiplied by our own heat capacities. For 19 oxide and nitride films the median was 0.8 too, but that range was 0.5 to 1.6, and it predicted the changes between one laboratory's films no better than assuming none. In–Zn and In–Ga–Zn oxides read 0.45 to 0.75, and no oxide of Hf or Zr could be checked. Other temperatures are nearly unchecked, and the cold values can be much lower still, as Si₃N₄'s was at 100 K.", "numerical_tests": "In tests on three to fourteen oxide cells each, other k-points, a higher cutoff or HSE06 moved the value at 300 K by under 2%. Twice the atoms moved Al₂O₃'s by 2%, and SiO₂'s by −1 ± 8%. VASP's force constants, with our own sum, agreed within 3% in two cells.", "at_300_k_w_per_m_k": 0.687, "its_standard_error_over_the_cells": 0.01, "by_cell_at_300_k_w_per_m_k": {"1": 0.72, "2": 0.702, "3": 0.664, "4": 0.674, "5": 0.65, "6": 0.712}, "thermal_diffusivity_at_300_k_mm2_per_s": 0.294, "by_temperature_w_per_m_k": {"100 K": 0.401, "150 K": 0.52, "200 K": 0.597, "250 K": 0.649, "300 K": 0.687, "400 K": 0.735, "500 K": 0.763, "600 K": 0.78}}, "minimum_thermal_conductivity": {"method": "Cahill and Pohl's formula, for comparison, with the speeds of sound from Voigt's averages of VASP's r²SCAN+rVV10 elastic constants. For those a learned potential proposed how the ions follow a strain.", "known_error": "For about 75 oxides and nitrides, the value at 300 K was a median 1.0 times the measured one, and 0.7 to 1.6 for eight in ten. Such cells' Young's moduli average about a fifth under the measured ones, so the speeds are probably a tenth low.", "longitudinal_and_transverse_speeds_km_per_s": [5.13, 2.66], "at_300_k_w_per_m_k": 0.96, "at_high_temperature_w_per_m_k": 1.1}, "thermodynamics": {"method": "Our harmonic sums over the same r²SCAN+rVV10 modes of our DFT code, at constant volume.", "known_error": "They weren't checked against measurements. They leave out anharmonicity, expansion, the glass transition and the configurational entropy.", "heat_capacity_j_per_g_k": {"100 K": 0.203, "150 K": 0.299, "200 K": 0.374, "250 K": 0.433, "300 K": 0.479, "400 K": 0.542, "500 K": 0.58, "600 K": 0.605}, "vibrational_entropy_at_300_k_j_per_k_and_mole_of_atoms": 19.0, "zero_point_energy_mev_per_atom": 77.6}, "vibrations": {"method": "Our sums over the same harmonic r²SCAN+rVV10 modes and Allen–Feldman diffusivities of our DFT code, with the cells pooled. A participation ratio is 1 where all atoms share a mode's energy equally.", "known_error": "They weren't checked against measurements. In four cells of various glasses, VASP's wavenumbers agreed within about 5 cm⁻¹ (root mean square). So small a cell describes the lowest band poorly, and overstates a localised mode's participation ratio.", "columns": ["per cent of the modes", "their mean diffusivity in mm²/s", "per cent of the conductivity at 300 K", "their mean participation ratio at Γ", "per cent of the infrared intensity at Γ, by the Born charges of every cell"], "by_wavenumber_per_cm": {"0 to 100": [9.2, 0.557, 24.3, 0.25, 1.1], "100 to 200": [18.6, 0.406, 34.6, 0.36, 4.6], "200 to 300": [15.3, 0.277, 18.1, 0.39, 8.1], "300 to 400": [11.4, 0.19, 8.3, 0.32, 8.6], "400 to 500": [10.8, 0.159, 5.7, 0.27, 12.1], "500 to 600": [10.7, 0.173, 5.1, 0.24, 15.0], "600 to 700": [6.9, 0.132, 2.1, 0.14, 8.3], "700 to 800": [4.2, 0.055, 0.4, 0.07, 5.7], "800 to 900": [4.2, 0.073, 0.4, 0.08, 11.2], "900 to 1000": [5.0, 0.113, 0.6, 0.09, 14.1], "1000 to 1100": [3.1, 0.134, 0.3, 0.07, 9.4], "1100 to 1200": [0.6, 0.079, 0.0, 0.02, 2.0]}}, "dielectric_response": {"method": "Perturbation theory in r²SCAN+rVV10 by our DFT code, on a shifted 2×2×2 mesh, with the ions' part from the harmonic modes at Γ. One soft mode can dominate that part in a cell, so these are medians over every cell.", "known_error": "These weren't themselves checked against measurements. In 356 oxide cells both constants were a median 2% above those of a method in VASP, whose static constant erred by about 25% against measured oxides. That one was 1.6 to 1.8 times too high for five of nine films with much La or Zr, and only 0.4 to 0.6 of the four highest measured constants, those of Nb₂O₅, SrTa₂O₆, LaLuO₃ and a bismuth borate.", "electronic_dielectric_constant": 3.34, "static_dielectric_constant": 10.9, "mean_born_charges_e": {"Ga": 2.91, "In": 3.21, "O": -1.89, "Si": 3.28, "Zn": 2.13}}, "run_times": ["r²SCAN+rVV10 relaxation, perturbation theory with a field and Allen–Feldman sums in our DFT code, 6 runs (98 atoms): 487 to 666 s each on 16 vCPUs (AMD EPYC)."]}